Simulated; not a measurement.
{"formula": "TmAcWO6", "space_group": "P312", "property": "point defect", "of": {"defect": "Tm on Ac's site"}, "method": {"name": "r²SCAN supercell at one k-point, searched from several starting structures in PBEsol, relaxed in VASP, given its energies by single points in our DFT code, corrected for its size, and set against HSE06's band edges, with the 4f electrons of Tm held in the core, as many as Tm³⁺ has", "program": "VASP 6.6.1 for the supercells' structures, with our DFT code for their energies, our DFT code for the band edges and the permittivity, and pydefect 0.10.1 for the correction", "known_error": "This sort of defect wasn't checked systematically, but donors' levels deeper than 0.1 eV were 0.4 eV from measured ones on average, and anion vacancies' 0.6 eV; any level at which the 4f shell of Tm gains or loses an electron is missing, and so is any charge that needs one, and localised holes were up to 0.8 eV too deep; formation energies were 0.5 eV off for Schottky and Frenkel pairs, nearly all in halides, and a like calculation of neutral oxygen vacancies was 0.8 eV off. All those tests but the oxygen vacancies' had VASP's energies for the supercells, and not our DFT code's. The cells weren't relaxed again in our DFT code, which would usually change the energies only slightly. A capture's relaxation and emission peak are more sensitive to that."}, "notes": ["Charges from +4 to −2 were calculated, in a supercell of 54 atoms whose images lie 9.5 Å apart. There, at one mean-value k-point, away from Γ, VASP relaxed 20 defect structures with PBEsol, and then, with r²SCAN, the best at each charge that the defect held. A relaxation stops, often at its first step in the second functional, once it is predicted to gain under 4 meV more in the first or 8 meV in the second, and that gain is counted. One that runs out of steps may have up to 50 meV left. The size correction (after Kumagai and Oba) uses a static permittivity of 22 to 23 by axis.", "The remaining notes are on the crystal's structure and ground state.", "Tm is calculated as trivalent, with its 4f electrons held in the core, so their moment and levels are left out. Its PAW file is pslibrary's, regenerated with an added f projector that was set by agreement with VASP.", "Tm's empty 4f level may really lie below the conduction band, and narrow the gap.", "The gap in r²SCAN is usually too narrow, unless a real 4f level lies inside it.", "The ground state's values with spin–orbit coupling are our DFT code's without it, plus the changes that VASP finds in r²SCAN, since our DFT code can't add it with our PAW files that hold 4f electrons in the core."], "caution": "Some of these results are doubtful; see the notes after them.", "structure": {"cell": {"a": 5.498, "c": 5.224}, "sites": [["Tm", "1a", 0, 0, 0], ["Ac", "1d", "1/3", "2/3", 0.5], ["W", "1e", "2/3", "1/3", 0], ["O", "6l", 0.3692, 0.0546, 0.7906]], "relaxed_in": "r²SCAN", "starting_structure": "a calculated one from the Alexandria database"}, "values": {"host_band_gap_eV": 4.68, "stable_charges": null, "transition_levels": [{"charges": "+3/+2", "above_valence_band_eV": null, "below_conduction_band_eV": null}, {"charges": "+2/+1", "above_valence_band_eV": null, "below_conduction_band_eV": null}, {"charges": "+1/0", "above_valence_band_eV": 1.11, "below_conduction_band_eV": 3.57, "kind": "hole localised at the defect"}], "formation_energy_with_fermi_level_at_valence_band_top_eV": {"+3": null, "+2": null, "+1": 0.45, "0": 1.56}, "formation_energy_with_fermi_level_in_mid_gap_eV": 1.56, "growth_for_these_energies": {"favours_the_defect": "most", "chemical_potentials_from_elements_at_0_K_eV": {"Tm": -4.84, "Ac": -4.23}, "in_equilibrium_with": ["the phases into which the crystal would decompose, in its place", "solid Ac₂WO₆ (structure by analogy)", "solid Ac₂W₂O₉ (structure by analogy)", "solid Tm₆WO₁₂ from the Materials Project"]}, "unpaired_electrons_outside_4f_shells": {"+3": null, "+2": 0, "+1": 1, "0": 0}, "capture_of_a_carrier": {"charge_before": 1, "captures": "electron", "zero_phonon_line_eV": 3.57, "relaxation_energy_eV": 1.51, "mean_phonon_energy_meV": 40, "huang_rhys_factor": 37.8, "classical_barrier_to_nonradiative_capture_eV": 0.7, "emission_peak_if_radiative_eV": 2.06, "emission_width_at_300_K_eV": 0.72}}, "ground_state": {"method": "r²SCAN", "program": "our DFT code", "energy_above_hull_meV_per_atom": 65, "magnetic_order_without_4f_moments": "none"}, "notes_on_the_results": {"notes": ["Aligned by the mean electrostatic potential, HSE06's valence-band top lies 0.70 eV below r²SCAN's, and its conduction-band bottom 0.42 eV above r²SCAN's, whose gap is 3.56 eV with the supercell's settings. These values leave out spin–orbit coupling, which narrows the ground state's gap by 0.13 eV. The 4f electrons of Tm are held in the core, so any band edge, level or trapping that they would bring is left out. Unless it is said below, a deep level stays put while those edges move, so its depth changes by that edge's shift.", "The formation energies and levels are from single points in our DFT code with r²SCAN, at the same k-point, on the structures that VASP relaxed: the perfect cell's and the defect's at charges of +4, +3, +2 and 0, and also as the trapped hole distorts it. The elements' energies are our DFT code's too, as the chemical potentials are. The structures, the spins, the orbitals that decide which states count and the relaxation that follows a capture are VASP's. So are r²SCAN's own gap and band edges above, and the energy by which the perfect crystal traps a carrier, which therefore compares only roughly with the energies here. Our DFT code holds the 4f electrons of Tm in the core too, with an f projector that was set by agreement with VASP.", "At the level (+1/0) the hole is localised on a single O (one with 2 Tm and 1 W neighbours). Its energy is taken from the orbital that it empties, in the distorted cell with that orbital filled, since r²SCAN would spread it out, and moves with the valence-band top from r²SCAN to HSE06.", "At a charge of 0, it has 6 O at 2.35 to 2.43 Å, where Ac had 6 O at 2.54 Å. At a charge of +3, with one unpaired electron and 84% of the atoms' spin on two O, it has 6 O at 2.13 to 2.57 Å, where Ac had 6 O at 2.54 Å, and lies 0.4 Å off the site, and one O atom has moved 0.9 Å towards the defect's site, and two O have formed a bond of 1.35 Å. At a charge of +1 the defect has the localised hole. 80% of its orbital is on one O, with 6% on another O nearby. The first O's bond to W, of 1.95 Å, lengthens by 0.30 Å, and its 2 bonds to Tm, of 2.25 to 2.43 Å, lengthen by 0.09 Å.", "These energies put the crystal 65 meV per atom above its competing phases of other formulas, so it is taken as level with them, which narrows the chemical potentials' range or fixes them.", "At a charge of +1 the defect can capture an electron from the conduction-band bottom, which frees 3.57 eV. The atoms then move, by 6.0 amu^½ Å in mass-weighted distance, and give 1.51 eV to phonons, so the emission peaks at 2.06 eV. Of that relaxation, 0.38 eV is the correction for the cell's size, mostly for the ions' polarisation beyond it. The motion and its forces are only those within the cell. By the forces that set off that motion, the phonons' mean energy is 40 meV, and so the Huang–Rhys factor is 38. That makes the band 0.58 eV wide at half its height in the cold, and 0.72 eV at 300 K. The two states' parabolas cross 0.70 eV up, which is the classical barrier to capture without light. Any error in HSE06's gap passes into these energies. Stiff modes rule the phonons' mean energy, so the Huang–Rhys factor is a lower bound. This isn't the light of a transition within Tm's own d or f shells, which wasn't calculated. The electron is taken from its band's edge, though by this method it first traps itself in this crystal, by 0.66 eV, which would lower the zero-phonon line by as much. In our tests in GaN, this method's emission peaks were 0.15 to 0.9 eV too low.", "The closed shell at a charge of +2 came out unstable beside a stable open one, from whose structure it wasn't started. So a lower form or spin of it may have been missed, and its energy and levels aren't settled. By this method a hole also traps itself in the perfect crystal, by 0.78 eV, so no more than the rest of its depth binds it to the defect.", "These numbers aren't settled, and are only for information. With the Fermi level at the valence-band top, the formation energy came out at −0.02 eV at a charge of +2.", "O₂ is taken as no richer than at 1000 K and 1 bar, and all else is at 0 K. With the Fermi level near enough to the valence-band top its energy may be below zero, and if so it would form until it had pushed the Fermi level back. No growth is in equilibrium with so unstable a crystal. Its own atoms' chemical potentials are on average 0.07 eV higher than those that are used, and one element's may be many times that, which would shift the formation energies, but not the levels.", "Its structure at a charge of +2 isn't described here, and may differ by bonds that are broken or made. An electron that might trap itself beside it wasn't sought. Only the nearest neighbours are listed, so longer bonds may be left out. In such a compound of W, HSE06's gap may be too wide as well as too narrow, and the levels' depths err with it. The edges' error also passes into the formation energies of charged states, and of those with a shallow or localised carrier.", "At one or more charges, the potentials at the distant atoms, on which the correction for the supercell's size is aligned, disagree among themselves. So that correction is unusually uncertain there, and the values that it's likeliest to spoil aren't given.", "With two or more holes, this defect may have a lower structure than the search found, since the atoms around it can then bond or move in more ways than were tried. So the values that this is likeliest to change aren't given, and the others are for the structures that were found."]}, "run_times": {"this_property": ["Our DFT code, r²SCAN single point (9 atoms, 81 k-points): 8 s on 4 vCPUs (Intel Xeon).", "Our DFT code, r²SCAN single point, 6 runs (54 atoms, 1 k-point): from 12 s to 2.1 min (spin-polarised, charged cell) on 16 vCPUs (Intel Xeon), summing to 6.7 min.", "Our DFT code, HSE06 single point with band energies (9 atoms, 4×4×4 k-mesh, bands at 1 k-point): 1.9 min on 16 vCPUs (Intel Xeon).", "Our DFT code, r²SCAN single point with band energies (9 atoms, 150 k-points, bands at 4 k-points): 15 s on 4 vCPUs (Intel Xeon).", "Our DFT code, r²SCAN single point with band energies (9 atoms, 150 k-points, bands at 16 k-points): 16 s on 16 vCPUs (Intel Xeon).", "Our DFT code, r²SCAN DFPT Γ-point phonons, permittivity and Born charges with their ground state (9 atoms, 81 k-points, 160-point k-mesh for the field's response in a reduced basis, 432-point k-mesh for the sum of the electric susceptibility): 3.6 min on 16 vCPUs (Intel Xeon).", "pydefect, finite-size charge corrections, 24 runs: 2 to 4 s each on 4 vCPUs, summing to 65 s.", "Its runs, timed or not, include those on the perfect crystal, and any on an element, but not those behind its hull of competing phases."]}}